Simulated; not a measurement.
{"series": "AlN with 4 X on cation sites and 4 Ti on cation sites, in a cell of 48 formula units, as a film at -2% strain", "what_changes": "the element X", "about": "These values are gathered from the members' own records, and the series may have further members that aren't given here. A pair of members is compared in the methods that have both. The methods disagree on it if two put it in opposite orders, each by more than any stated margin, and it's otherwise too close to tell if one is within that margin. Signs are counted likewise. A percentage is null where the mean size is within the margin. Agreement between methods doesn't show that they're right.", "quantities": [{"quantity": "the wurtzite phase's gap, in eV", "methods_and_checks": ["DFT, from structures that the learned potential PET-MAD proposed. Each semilocal functional has its own relaxations, and any other method is a single point on those of r²SCAN+rVV10. A film is a bulk cell, strained from its own composition's stress-free wurtzite phase. The gap counts a defect's level. The nearest checks against measurements follow. The HSE06 gap, against AlScN, AlBN, AlYN and ZnMgO films: 12% off on 13 values (mark 10%); the changes are 39% off; 7 of 8 go the right way. This missed our marks."], "members": [{"member": "Mg", "r²SCAN+rVV10": 2.35, "r²SCAN": 2.35, "PBEsol": 2.05, "LDA": 2.04, "HSE06": 3.28}, {"member": "Ca", "r²SCAN+rVV10": 1.98, "r²SCAN": 1.98, "PBEsol": 1.71, "LDA": 1.7, "HSE06": 2.93}, {"member": "Zn", "r²SCAN+rVV10": 2.07, "r²SCAN": 2.07, "PBEsol": 1.8, "LDA": 1.78, "HSE06": 3.02}], "agreement": {"margin": 0.03, "all methods": {"on_each_member's_sign": {"agree": 3, "disagree": 0}, "on_each_pair's_order": {"agree": 3, "disagree": 0}}, "r²SCAN against r²SCAN+rVV10": {"on_each_member's_sign": {"agree": 3, "disagree": 0}, "on_each_pair's_order": {"agree": 3, "disagree": 0}, "mean_difference": 0.0, "mean_absolute_difference_as_percent_of_the_mean_size": 0.0, "mean_absolute_difference_in_changes_between_members_as_percent_of_their_mean_size": 0.0}, "PBEsol against r²SCAN+rVV10": {"on_each_member's_sign": {"agree": 3, "disagree": 0}, "on_each_pair's_order": {"agree": 3, "disagree": 0}, "mean_difference": -0.28, "mean_absolute_difference_as_percent_of_the_mean_size": 13.1, "mean_absolute_difference_in_changes_between_members_as_percent_of_their_mean_size": 8.1}, "LDA against r²SCAN+rVV10": {"on_each_member's_sign": {"agree": 3, "disagree": 0}, "on_each_pair's_order": {"agree": 3, "disagree": 0}, "mean_difference": -0.293, "mean_absolute_difference_as_percent_of_the_mean_size": 13.7, "mean_absolute_difference_in_changes_between_members_as_percent_of_their_mean_size": 8.1}, "HSE06 against r²SCAN+rVV10": {"on_each_member's_sign": {"agree": 3, "disagree": 0}, "on_each_pair's_order": {"agree": 3, "disagree": 0}, "mean_difference": 0.943, "mean_absolute_difference_as_percent_of_the_mean_size": 44.2, "mean_absolute_difference_in_changes_between_members_as_percent_of_their_mean_size": 5.4}}}, {"quantity": "the barrier to uniform reversal by the layered hexagonal structure, in meV per formula unit", "methods_and_checks": ["DFT, from structures that the learned potential PET-MAD proposed. Each semilocal functional has its own relaxations, and any other method is a single point on those of r²SCAN+rVV10. A film is a bulk cell, strained from its own composition's stress-free wurtzite phase. A barrier is its top over the starting state, so it leaves out the larger climb from any lower structure on the way. Barriers have no measured values. The nearest checks against measurements follow, for r²SCAN+rVV10. The steepest slope of a uniform reversal's energy against its polarisation, in stress-free cells, against alloy films' coercive fields: 4.0 times as large on 9 values (mark 50%). This missed our marks. In clamped AlScN it's 6 times. Films switch by nuclei and moving walls. That slope's relative changes, against those of coercive fields: the changes are 39% off; 12 of 14 go the right way. This met our marks."], "members": [{"member": "Mg", "r²SCAN+rVV10": 477.8, "r²SCAN": 481.3, "PBEsol": 438.1, "LDA": 446.1, "HSE06": 472.5}, {"member": "Ca", "r²SCAN+rVV10": 525.8, "r²SCAN": 528.4, "PBEsol": 477.6, "LDA": 486.5, "HSE06": 520.4}, {"member": "Zn", "r²SCAN+rVV10": 511.2, "r²SCAN": 513.4, "PBEsol": 470.7, "LDA": 483.5, "HSE06": 507.2}], "agreement": {"margin": 2.0, "all methods": {"on_each_member's_sign": {"agree": 3, "disagree": 0}, "on_each_pair's_order": {"agree": 3, "disagree": 0}}, "r²SCAN against r²SCAN+rVV10": {"on_each_member's_sign": {"agree": 3, "disagree": 0}, "on_each_pair's_order": {"agree": 3, "disagree": 0}, "mean_difference": 2.77, "mean_absolute_difference_as_percent_of_the_mean_size": 0.5, "mean_absolute_difference_in_changes_between_members_as_percent_of_their_mean_size": 2.7}, "PBEsol against r²SCAN+rVV10": {"on_each_member's_sign": {"agree": 3, "disagree": 0}, "on_each_pair's_order": {"agree": 3, "disagree": 0}, "mean_difference": -42.8, "mean_absolute_difference_as_percent_of_the_mean_size": 8.5, "mean_absolute_difference_in_changes_between_members_as_percent_of_their_mean_size": 17.7}, "LDA against r²SCAN+rVV10": {"on_each_member's_sign": {"agree": 3, "disagree": 0}, "on_each_pair's_order": {"agree": 3, "disagree": 0}, "mean_difference": -32.9, "mean_absolute_difference_as_percent_of_the_mean_size": 6.5, "mean_absolute_difference_in_changes_between_members_as_percent_of_their_mean_size": 24.2}, "HSE06 against r²SCAN+rVV10": {"on_each_member's_sign": {"agree": 3, "disagree": 0}, "on_each_pair's_order": {"agree": 3, "disagree": 0}, "mean_difference": -4.9, "mean_absolute_difference_as_percent_of_the_mean_size": 1.0, "mean_absolute_difference_in_changes_between_members_as_percent_of_their_mean_size": 2.9}}}, {"quantity": "the barrier on the lowest free path found, in meV per formula unit", "methods_and_checks": ["DFT, from structures that the learned potential PET-MAD proposed. Each semilocal functional has its own relaxations, and any other method is a single point on those of r²SCAN+rVV10. A film is a bulk cell, strained from its own composition's stress-free wurtzite phase. A barrier is its top over the starting state, so it leaves out the larger climb from any lower structure on the way. On a free path the rows of atoms needn't reverse in step, so its barrier depends on the cell's size. The main method is r²SCAN+rVV10. The other methods have only the saddle that is highest in the main one. Barriers have no measured values. The nearest checks against measurements follow, for r²SCAN+rVV10. The steepest slope of a uniform reversal's energy against its polarisation, in stress-free cells, against alloy films' coercive fields: 4.0 times as large on 9 values (mark 50%). This missed our marks. In clamped AlScN it's 6 times. Films switch by nuclei and moving walls. That slope's relative changes, against those of coercive fields: the changes are 39% off; 12 of 14 go the right way. This met our marks."], "members": [{"member": "Mg", "r²SCAN+rVV10": 88.0, "r²SCAN": 83.8, "PBEsol": 86.3, "LDA": 90.1, "HSE06": 84.0}, {"member": "Ca", "r²SCAN+rVV10": 89.2, "r²SCAN": 84.7, "PBEsol": 85.9, "LDA": 89.9, "HSE06": 84.1}, {"member": "Zn", "r²SCAN+rVV10": 89.7, "r²SCAN": 84.9, "PBEsol": 88.5, "LDA": 92.8, "HSE06": 85.3}], "agreement": {"margin": 2.0, "all methods": {"on_each_member's_sign": {"agree": 3, "disagree": 0}, "on_each_pair's_order": {"agree": 0, "disagree": 0, "too_close_to_tell": 3}}, "r²SCAN against r²SCAN+rVV10": {"on_each_member's_sign": {"agree": 3, "disagree": 0}, "on_each_pair's_order": {"agree": 0, "disagree": 0, "too_close_to_tell": 3}, "mean_difference": -4.5, "mean_absolute_difference_as_percent_of_the_mean_size": 5.1, "mean_absolute_difference_in_changes_between_members_as_percent_of_their_mean_size": null}, "PBEsol against r²SCAN+rVV10": {"on_each_member's_sign": {"agree": 3, "disagree": 0}, "on_each_pair's_order": {"agree": 0, "disagree": 0, "too_close_to_tell": 3}, "mean_difference": -2.07, "mean_absolute_difference_as_percent_of_the_mean_size": 2.3, "mean_absolute_difference_in_changes_between_members_as_percent_of_their_mean_size": null}, "LDA against r²SCAN+rVV10": {"on_each_member's_sign": {"agree": 3, "disagree": 0}, "on_each_pair's_order": {"agree": 0, "disagree": 0, "too_close_to_tell": 3}, "mean_difference": 1.97, "mean_absolute_difference_as_percent_of_the_mean_size": 2.2, "mean_absolute_difference_in_changes_between_members_as_percent_of_their_mean_size": null}, "HSE06 against r²SCAN+rVV10": {"on_each_member's_sign": {"agree": 3, "disagree": 0}, "on_each_pair's_order": {"agree": 0, "disagree": 0, "too_close_to_tell": 3}, "mean_difference": -4.5, "mean_absolute_difference_as_percent_of_the_mean_size": 5.1, "mean_absolute_difference_in_changes_between_members_as_percent_of_their_mean_size": null}}}, {"quantity": "the polarisation that reverses by the layered hexagonal structure, in μC/cm²", "methods_and_checks": ["DFT, from structures that the learned potential PET-MAD proposed. Each semilocal functional has its own relaxations, and any other method is a single point on those of r²SCAN+rVV10. A film is a bulk cell, strained from its own composition's stress-free wurtzite phase. The nearest checks against measurements follow, for r²SCAN+rVV10. The polarisation, against the remanent one of AlScN, AlBN, AlYN, AlGdN, GaScN and ZnMgO films: 7% off on 15 values (mark 10%); the changes are 37% off; 6 of 6 go the right way. This met our marks."], "members": [{"member": "Mg", "r²SCAN+rVV10": 139.4, "r²SCAN": 139.1, "PBEsol": 138.5, "LDA": 140.7}, {"member": "Ca", "r²SCAN+rVV10": 136.8, "r²SCAN": 136.5, "PBEsol": 136.0, "LDA": 138.1}, {"member": "Zn", "r²SCAN+rVV10": 140.8, "r²SCAN": 140.4, "PBEsol": 140.0, "LDA": 142.4}], "agreement": {"margin": 0.3, "all methods": {"on_each_member's_sign": {"agree": 3, "disagree": 0}, "on_each_pair's_order": {"agree": 3, "disagree": 0}}, "r²SCAN against r²SCAN+rVV10": {"on_each_member's_sign": {"agree": 3, "disagree": 0}, "on_each_pair's_order": {"agree": 3, "disagree": 0}, "mean_difference": -0.333, "mean_absolute_difference_as_percent_of_the_mean_size": 0.2, "mean_absolute_difference_in_changes_between_members_as_percent_of_their_mean_size": 2.5}, "PBEsol against r²SCAN+rVV10": {"on_each_member's_sign": {"agree": 3, "disagree": 0}, "on_each_pair's_order": {"agree": 3, "disagree": 0}, "mean_difference": -0.833, "mean_absolute_difference_as_percent_of_the_mean_size": 0.6, "mean_absolute_difference_in_changes_between_members_as_percent_of_their_mean_size": 2.5}, "LDA against r²SCAN+rVV10": {"on_each_member's_sign": {"agree": 3, "disagree": 0}, "on_each_pair's_order": {"agree": 3, "disagree": 0}, "mean_difference": 1.4, "mean_absolute_difference_as_percent_of_the_mean_size": 1.0, "mean_absolute_difference_in_changes_between_members_as_percent_of_their_mean_size": 7.5}}}]}